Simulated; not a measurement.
{"formula": "Fe2RhO6", "space_group": "P4_2/mnm", "property": "plasma frequency and Fermi velocity", "method": {"name": "r²SCAN+U (U = 2.5 eV on Fe)", "program": "The DFT code and BoltzTraP2 26.3.1", "known_error": "In our tests on 28 metals, its plasma frequencies missed the measured ones by 13% in the median and were mostly too high, most of all in the magnets Fe and FeSn, at 1.7 and 2.6 times the measured."}, "notes": ["BoltzTraP2 interpolated the bands from 4851 irreducible k-points. The sums over the Fermi surface are at 300 K, without spin–orbit coupling. The plasma frequency is Drude's, unscreened. All electrons are taken to have one mean free path λ, which isn't calculated. Correlations that make electrons heavier are left out.", "These figures depend on the U, and this method can leave a real Mott insulator metallic.", "These are the figures of the magnetic order that is given, and can change much with that order.", "The remaining notes are on the crystal's structure and ground state.", "r²SCAN+U can choose the wrong magnetic order, or give one to a crystal that really has none."], "caution": "Some of these results are doubtful; see the notes after them.", "values": {"plasma_frequency_eV": 1.46, "rms_fermi_velocity_1e5_m_per_s": 2.12, "resistivity_times_mean_free_path_1e-16_ohm_m2": 52.2, "lowest_plasma_frequency_eV": 1.06, "highest_plasma_frequency_eV": 1.62, "resistivity_times_mean_free_path_along_best_axis_1e-16_ohm_m2": 43.2, "resistivity_times_mean_free_path_along_worst_axis_1e-16_ohm_m2": 88.9, "spin_polarisation_of_current_percent": 100}, "structure": {"cell": {"a": 4.478, "c": 9.114}, "sites": [["Fe", "4e", 0, 0, 0.3342], ["Rh", "2a", 0, 0, 0], ["O", "4f", 0.2998, 0.2998, 0], ["O", "8j", 0.3041, 0.3041, 0.3328]], "relaxed_in": "r²SCAN+U (U = 2.5 eV on Fe)", "starting_structure": "a calculated one from the Alexandria database"}, "ground_state": {"method": "r²SCAN+U", "program": "dft", "energy_above_hull_meV_per_atom": 108, "magnetic_order": "ferrimagnetic"}, "notes_on_the_results": {"notes": ["The plasma frequency is 1.62 eV in the ab plane and 1.06 along c, with a root mean square of 1.46.", "The resistivity times λ is 43.2 × 10⁻¹⁶ Ω m² in the ab plane and 88.9 along c, with a harmonic mean of 52.2.", "The mean plasma frequency is 1.46 eV for the majority spin and 0.01 eV for the minority spin, which add in squares. In these sums the two spins have 0.18 and 0.00 states per eV and atom. With one relaxation time, the current's spin polarisation is 100%, in favour of the majority spin.", "In this method it has few carriers, whose number rests on a slight overlap of the bands, so these figures are only rough.", "The remaining notes are on the crystal's structure and ground state.", "The crystal comes out as a metal with its U, which suits insulators: a U favours moments, and an order of charges or orbitals that would open a gap can be missed.", "The ground state leaves out spin–orbit coupling, which is strong on Rh, and can change or remove the moments, and with them the order and any gap."]}, "run_times": {"this_property": ["r²SCAN+U single point with band energies, 28 runs (18 atoms, 512 k-points, spin-polarised): from 24 s (bands at 50 k-points) to 67 s (bands at 320 k-points) on 16 vCPUs (AMD EPYC), summing to 18 min.", "BoltzTraP2, band interpolation and Boltzmann transport, 5 runs (18 atoms, 10 bands): from 5 s (50 irreducible k-points) to 44 s (1,800 irreducible k-points) on 4 vCPUs (AMD EPYC), summing to 71 s.", "BoltzTraP2, band interpolation and Boltzmann transport (18 atoms, 10 bands, 4,851 irreducible k-points): 2.1 min on 32 vCPUs (AMD EPYC).", "Together these used 5.9 vCPU-hours."]}}